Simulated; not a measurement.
{"formula": "C4H6N2O4S", "space_group": "P-1", "property": "effective masses", "method": {"name": "r²SCAN+rVV10 without spin–orbit coupling or phonons, as the bare bands' conductivity masses, averaged over each edge's carriers at 300 K", "program": "The DFT code and BoltzTraP2 26.3.1"}, "notes": ["A carrier's mass is the harmonic mean over directions.", "The distance to the next band is the least at one k-point, among the states within 0.1 eV of the edge.", "A density-of-states mass gives the effective density of states at 300 K, and can lie under the conductivity mass where a band isn't parabolic.", "Values are capped at 50 mₑ. A heavier mass is only rough, and the interpolation's noise can make it far too light.", "Coordinates of k are in the reciprocal axes of the conventional cell.", "The remaining notes are on the crystal's structure and ground state.", "In a crystal of molecules, the gap in r²SCAN+rVV10 was typically 35 to 45% narrower than by G₀W₀ in our tests."], "structure": {"cell": {"a": 5.242, "b": 7.399, "c": 16.416, "alpha": 86.34, "beta": 88.01, "gamma": 76.8}, "sites": [["C", "2i", 0.0162, 0.3207, 0.3124], ["C", "2i", 0.0281, 0.765, 0.5267], ["C", "2i", 0.1048, 0.8477, 0.1502], ["C", "2i", 0.1515, 0.8366, 0.067], ["C", "2i", 0.1675, 0.3269, 0.9425], ["C", "2i", 0.1686, 0.3772, 0.3686], ["C", "2i", 0.1846, 0.8229, 0.5811], ["C", "2i", 0.2181, 0.3198, 0.8593], ["H", "2i", 0.0304, 0.3498, 0.2472], ["H", "2i", 0.0451, 0.7977, 0.4618], ["H", "2i", 0.0995, 0.7442, 0.9214], ["H", "2i", 0.1165, 0.2244, 0.7515], ["H", "2i", 0.2111, 0.9156, 0.1893], ["H", "2i", 0.2777, 0.3944, 0.9808], ["H", "2i", 0.2764, 0.8174, 0.7032], ["H", "2i", 0.2987, 0.8997, 0.0368], ["H", "2i", 0.3064, 0.4607, 0.3488], ["H", "2i", 0.3299, 0.9022, 0.5637], ["H", "2i", 0.3661, 0.3798, 0.8277], ["H", "2i", 0.3289, 0.3773, 0.5222], ["O", "2i", 0.1617, 0.7473, 0.862], ["O", "2i", 0.1836, 0.205, 0.6562], ["O", "2i", 0.3745, 0.4126, 0.1281], ["O", "2i", 0.3924, 0.9344, 0.403], ["O", "2i", 0.4246, 0.3987, 0.5724], ["O", "2i", 0.426, 0.7147, 0.2947], ["O", "2i", 0.4774, 0.8441, 0.7712], ["O", "2i", 0.4799, 0.9046, 0.9148], ["N", "2i", 0.017, 0.7496, 0.0214], ["N", "2i", 0.0783, 0.233, 0.8153], ["N", "2i", 0.1471, 0.3329, 0.448], ["N", "2i", 0.1555, 0.7784, 0.6604], ["S", "2i", 0.4531, 0.226, 0.6366], ["S", "2i", 0.4571, 0.771, 0.856]], "relaxed_in": "r²SCAN+rVV10", "starting_structure": "a measured one from the Crystallography Open Database"}, "values": {"electron_mass_mₑ": 3.1, "electron_masses_by_direction_mₑ": {"at 2° from a": 1.2, "at 4° from the normal to the ac plane": 7.8, "normal to the ab plane": "over 50"}, "electron_density_of_states_mass_mₑ": 3.8, "effective_density_of_conduction_states_at_300_K_per_cm3": 1.8e+20, "conduction_bottom_at": "zone-boundary point k = (0.5, 0, 0)", "distance_to_the_next_conduction_band_eV": 0.12, "hole_mass_mₑ": 32, "hole_masses_by_direction_mₑ": {"at 19° from the normal to the bc plane": 20, "at 20° from c": 33, "at 5° from b": "over 50"}, "hole_density_of_states_mass_mₑ": 19, "effective_density_of_valence_states_at_300_K_per_cm3": 2.1e+21, "valence_top_at": "zone-boundary point k = (0.5, 0.5, 0.5)", "distance_to_the_next_valence_band_eV": 0.0}, "ground_state": {"method": "r²SCAN+rVV10", "program": "dft", "energy_above_hull_meV_per_atom": 214, "magnetic_order": "none"}, "notes_on_the_results": {"notes": ["The conduction band comes within 0.02 eV of its bottom at the zone-boundary point k = (0.5, 0, 0.5) too.", "Electrons, whose edge lies at the zone-boundary point k = (0.5, 0, 0): 1.17 mₑ at 2° from a, 7.75 at 4° from the normal to the ac plane and 5800 normal to the ab plane, with a harmonic mean of 3.06. Their band comes within 0.02 eV of that edge at the zone-boundary point k = (0.5, 0, 0.5), where the gap counts as direct. Their density-of-states mass, with all bands and valleys, is 3.78 mₑ. At the edge's own wavevector, the next band lies 0.31 eV higher. Among the states within 0.1 eV of the edge, that vertical distance falls to about 0.12 eV.", "The valence band comes within 0.02 eV of its top at the zone-boundary point k = (0.5, 0, 0.5) too.", "Holes, whose edge lies at the zone-boundary point k = (0.5, 0.5, 0.5): 20.1 mₑ at 19° from the normal to the bc plane, 33.0 at 20° from c and 66 at 5° from b, with a harmonic mean of 31.5. Their band comes within 0.02 eV of that edge at the zone-boundary point k = (0.5, 0, 0.5), where the gap counts as direct. Their density-of-states mass, with all bands and valleys, is 18.9 mₑ. At the edge's own wavevector, the next band lies 0.05 eV lower. Among the states within 0.1 eV of the edge, that vertical distance falls to zero."], "on_the_method": {"known_error": "We have no test on crystals of molecules or on bands as narrow as its electrons' and holes', whose masses depend strongly on the functional, and whose real carriers often hop as small polarons."}}, "run_times": {"this_property": ["r²SCAN+rVV10 single point with band energies, 6 runs (68 atoms, 18 k-points): from 12 s (bands at 2 k-points) to 3.5 min (bands at 320 k-points) on 16 vCPUs, summing to 8.5 min.", "BoltzTraP2, band interpolation and Boltzmann transport (68 atoms, 13 bands, 426 irreducible k-points): 5 s on 4 vCPUs (Intel Xeon).", "Together these used 2.3 vCPU-hours."]}}